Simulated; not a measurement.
{"formula": "Ba4VN4", "space_group": "P-1", "property": "effective masses", "method": {"name": "r²SCAN without spin–orbit coupling or phonons, as the bare bands' conductivity masses, averaged over each edge's carriers at 300 K", "program": "The DFT code and BoltzTraP2 26.3.1"}, "notes": ["A carrier's mass is the harmonic mean over directions.", "The distance to the next band is the least at one k-point, among the states within 0.1 eV of the edge.", "Coordinates of k are in the reciprocal axes of the conventional cell."], "caution": "Some of these results are doubtful; see the notes after them.", "structure": {"cell": {"a": 6.666, "b": 7.185, "c": 9.863, "alpha": 69.52, "beta": 75.48, "gamma": 69.77}, "sites": [["Ba", "2i", 0.0858, 0.2429, 0.4439], ["Ba", "2i", 0.1733, 0.1803, 0.0277], ["Ba", "2i", 0.3893, 0.6968, 0.8543], ["Ba", "2i", 0.4, 0.3012, 0.6585], ["V", "2i", 0.1768, 0.685, 0.2187], ["N", "2i", 0.0599, 0.0944, 0.7839], ["N", "2i", 0.1336, 0.4949, 0.1542], ["N", "2i", 0.245, 0.5538, 0.4046], ["N", "2i", 0.4143, 0.7601, 0.1027]], "relaxed_in": "r²SCAN", "starting_structure": "a calculated one from the Materials Project"}, "values": {"electron_mass_mₑ": 0.8, "electron_masses_by_direction_mₑ": {"at 13° from b": 0.5, "at 13° from [1−11]": 0.97, "at 19° from [10−1]": 1.3}, "electron_density_of_states_mass_mₑ": 1.3, "effective_density_of_conduction_states_at_300_K_per_cm3": 3.7e+19, "conduction_bottom_at": "near k = (−0.24, 0.34, 0.55)", "distance_to_the_next_conduction_band_eV": 0.12, "hole_mass_mₑ": 1.0, "hole_masses_by_direction_mₑ": {"at 16° from b": 0.44, "at 15° from [1−11]": 2.5, "at 22° from the normal to the bc plane": 4.2}, "hole_density_of_states_mass_mₑ": 2.1, "effective_density_of_valence_states_at_300_K_per_cm3": 7.7e+19, "valence_top_at": "near k = (0.44, 0.54, 0.01)", "distance_to_the_next_valence_band_eV": 1.32}, "ground_state": {"method": "r²SCAN", "program": "dft", "energy_above_hull_meV_per_atom": 26, "magnetic_order": "none"}, "notes_on_the_results": {"notes": ["The gap of these bands, 0.16 eV, is well under HSE06's with spin–orbit coupling, 0.36, so their edges may be other states than the real ones, or have other shapes.", "The remaining notes are on the crystal's structure and ground state.", "In r²SCAN, a gap as narrow as this crystal's is often half the real one, or less."], "on_the_method": {"known_error": "These bands' gap is far from HSE06's, which our tests don't cover, and a light band's mass can then be off by a factor of two or more."}}, "run_times": {"this_property": ["r²SCAN single point with band energies, 6 runs (18 atoms, 60 k-points): from 8 s (bands at 2 k-points) to 43 s (bands at 281 k-points) on 16 vCPUs (AMD EPYC), summing to 2.7 min.", "BoltzTraP2, band interpolation and Boltzmann transport (18 atoms, 3 bands, 559 irreducible k-points): 6 s on 4 vCPUs (AMD EPYC).", "Together these used 44 vCPU-minutes."]}}